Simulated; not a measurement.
{"material": "PdGa₅ on AlGaN₂(0001)", "family": "contacts to nitride semiconductors", "design": {"semiconductor": "AlGaN2", "face": "(0001)", "contact": "PdGa5"}, "name": "PdGa₅ on AlGaN₂(0001)", "semiconductor": "AlGaN2", "semiconductor_face": "(0001)", "contact": "PdGa5", "contact_structure": "relaxed from COD 1522867", "contact_space_group": "I4/mcm", "spin": "none, so any magnetic order is left out", "terminating_element": null, "segregated_element": null, "method": "Periodic cells of alternating semiconductor and contact, each with two interfaces and its own orientation of the contact, which takes the strain. The learned potential PET-MAD chose each cell's endings and arrangement. Our DFT code then relaxed all but the semiconductor's middle in r²SCAN (PAW, 480 eV). A barrier joins r²SCAN's Fermi level to the bulk's HSE06 band edges through the electrostatic potential in that middle, with spin–orbit coupling in the valence edge. It is the named face's, and the interface energy is the mean of that face's and the opposite one's. The interface energy is against the bulk semiconductor and the strained contact, whose strain energy is the learned potential's, at the chemical potentials given, which are in the middle of any range that is left free, and against the pure element for any added atoms. That with no reservoir has each cell at the potentials that favour it least, of those that the two crystals allow with the difference between the two mixed elements held as given. A relaxation has settled once its forces are under 0.12 eV/Å and the next step promises under 0.03 eV, or once they are under 0.35 eV/Å and two steps have gained under 0.03 eV.", "check_against_measurements": {"summary": "This method failed its comparison with measurements on such contacts. Against published electron barriers of 13 contacts on GaN and AlN, it was 1.16 eV off (root mean square), though studies of n-type and p-type layers differ by more than that among themselves. Within one study, the difference between two contacts was 1.00 eV off, which is worse than the 0.42 eV of predicting none. AlGaN₂, BN, most compounds and interface energies are unchecked. That comparison came before the search was made to favour stoichiometric faces, and a rerun of most of its cases was still worse than predicting none. The calculated gaps of GaN and AlN are 3.15 and 5.61 eV, against a measured 3.43 (Liu et al., MRS Proceedings) and 6.02 (Physical Review B 82, 075208, 2010). So these values are this method's, and aren't known to be a real contact's.", "properties": {}}, "notes": ["across this face the ordered alloy is a stack of pure planes, and each face is tried with only three of its four endings, so which parent compound's layer the contact meets, and a surplus of up to a plane, needn't be a preference", "on this polar face the barrier is rough, as the potential's slope in the semiconductor's middle is followed in a straight line to the face", "every interface is clean and at 0 K; the search lets the outer 3 to 4 Å of each crystal mix, which for a reactive metal can take up most or all of the contact, as that may be only 11 Å thick", "the search is short and can miss the lowest arrangement, and the barriers have no image lowering or band bending", "the k-mesh is shifted to leave out the zone's centre, so states at a band's very edge aren't sampled; a negative barrier means that the Fermi level lies in the band, and its size is rough", "VASP supplied the band edges' small steps from the k-mesh to the true extrema, and the spin–orbit shift", "the two mixed elements' chemical potentials differ as the energies of formation of AlN and GaN do, or as nearly as the contact allows", "in choosing the cells, any more or less N than a stoichiometric face has was priced at whichever end of the semiconductor's range of chemical potentials favours it least", "AlGaN₂ is an ordered crystal, which stands for the alloy with equal parts", "the search could add or remove outer atoms, so the element that meets the contact needn't be the one that usually ends this face"], "electron_barrier_eV": 1.73, "hole_barrier_eV": 2.45, "hse06_band_gap_eV": 4.18, "interface_energy_J_per_m2": 1.06, "interface_energy_with_no_reservoir_J_per_m2": 1.28, "values_are": "means over the cells", "cells_without_a_result": 0, "barrier_standard_error_eV": 0.19, "barrier_standard_error_is": "from the 0.27 eV by which such a contact's cells usually scatter", "chemical_potentials_against_the_elements_eV": {"Al": -2.09, "Ga": -0.13, "N": -1.16, "Pd": -0.66}, "cells": [{"contact_face": "(103)", "contact_strains_percent": [0.4, -2.3], "area_angstrom2": 68.5, "formula": "Al32Ga81N72Pd11", "electron_barrier_eV": 1.73, "hole_barrier_eV": 2.45, "interface_energy_J_per_m2": 1.03, "rough_electron_barrier_at_the_opposite_face_eV": 1.81, "k_mesh": [4, 4, 1], "largest_force_eV_per_angstrom": 0.092, "relaxation_settled": true, "thickest_mixed_layer_angstrom": 0.0, "contact_atoms": 52, "contact_atoms_over_3.6_angstrom_from_the_semiconductors": 34, "structure_from_the_learned_potential": {"lattice_angstrom": [[-6.291, 0.0, 0.0], [3.145, -10.896, 0.0], [-3.28, 4.521, 36.193]], "species": ["Ga", "Ga", "Pd", "Ga", "Ga", "Pd", "Pd", "Ga", "Ga", "Ga", "Ga", "Ga", "Ga", "Ga", "Ga", "N", "N", "N", "N", "N", "N", "N", "N", "Ga", "Ga", "Ga", "Ga", "Ga", "Ga", "Ga", "Ga", "N", "N", "N", "N", "N", "N", "N", "N", "Al", "Al", "Al", "Al", "Al", "Al", "Al", "Al", "N", "N", "N", "N", "N", "N", "N", "N", "Ga", "Ga", "Ga", "Ga", "Ga", "Ga", "Ga", "Ga", "N", "N", "N", "N", "N", "N", "N", "N", "Al", "Al", "Al", "Al", "Al", "Al", "Al", "Al", "N", "N", "N", "N", "N", "N", "N", "N", "Ga", "Ga", "Ga", "Ga", "Ga", "Ga", "Ga", "Ga", "N", "N", "N", "N", "N", "N", "N", "N", "Al", "Al", "Al", "Al", "Al", "Al", "Al", "Al", "N", "N", "N", "N", "N", "N", "N", "N", "Ga", "Ga", "Ga", "Ga", "Ga", "Ga", "Ga", "Ga", "N", "N", "N", "N", "N", "N", "N", "N", "Al", "Al", "Al", "Al", "Al", "Al", "Al", "Al", "N", "N", "N", "N", "N", "N", "N", "N", "Ga", "Ga", "Ga", "Ga", "Ga", "Ga", "Ga", "Ga", "Pd", "Ga", "Pd", "Ga", "Pd", "Ga", "Ga", "Pd", "Ga", "Ga", "Ga", "Ga", "Ga", "Pd", "Ga", "Ga", "Ga", "Ga", "Ga", "Ga", "Pd", "Ga", "Ga", "Ga", "Ga", "Ga", "Pd", "Ga", "Ga", "Ga", "Ga", "Ga", "Pd", "Ga", "Ga", "Ga", "Ga"], "cartesian_positions_angstrom": [[2.799, -10.7, -15.322], [-3.68, -5.883, -15.048], [1.642, -8.261, -15.134], [-0.448, -7.132, -14.239], [-1.424, -4.621, -14.079], [-0.102, -2.413, -14.1], [-4.693, -0.243, -13.822], [-1.741, -8.644, -12.589], [-3.393, -4.994, -12.523], [1.774, -8.506, -12.588], [0.401, -5.237, -12.493], [-4.533, -2.571, -12.423], [-1.901, -2.551, -12.39], [-0.303, -0.121, -12.338], [0.296, -10.863, -12.33], [-3.14, -5.422, -10.6], [-1.577, -8.224, -10.614], [0.021, -5.425, -10.587], [1.578, -8.173, -10.614], [-4.725, -2.686, -10.467], [-1.592, -2.725, -10.461], [-0.023, -0.034, -10.415], [0.013, -10.894, -10.398], [-1.567, -6.372, -9.996], [1.593, -6.365, -9.92], [-0.006, -3.618, -9.855], [0.006, -9.053, -9.864], [-3.15, -9.08, -9.856], [-3.16, -3.634, -9.811], [-4.718, -0.889, -9.791], [-1.583, -0.926, -9.735], [-1.571, -6.36, -7.991], [1.579, -6.362, -7.955], [-0.002, -3.635, -7.902], [-3.149, -3.639, -7.878], [0.004, -9.066, -7.907], [-3.147, -9.074, -7.906], [-4.719, -0.905, -7.85], [-1.574, -0.915, -7.819], [-0.002, -5.459, -7.354], [-3.138, -5.464, -7.341], [-1.571, -8.158, -7.337], [1.574, -8.165, -7.321], [-4.724, -2.728, -7.295], [-0.004, -10.883, -7.288], [-3.143, -10.888, -7.283], [-1.573, -2.738, -7.282], [-1.574, -8.165, -5.446], [-3.144, -5.457, -5.449], [-4.721, -2.728, -5.416], [1.572, -8.167, -5.437], [-0.001, -5.455, -5.457], [-1.574, -2.731, -5.408], [-3.148, 0.009, -5.41], [-0.0, 0.008, -5.408], [-3.144, -9.07, -4.754], [1.572, -6.354, -4.762], [-0.0, -3.642, -4.753], [-0.002, -9.071, -4.755], [-1.571, -6.355, -4.76], [-3.148, -3.641, -4.754], [-4.719, -0.907, -4.748], [-1.574, -0.906, -4.75], [-3.145, -9.08, -2.798], [1.573, -6.356, -2.798], [0.0, -3.632, -2.798], [0.0, -9.08, -2.798], [-1.573, -6.356, -2.798], [-3.145, -3.632, -2.798], [-4.718, -0.908, -2.798], [-1.573, -0.908, -2.798], [-1.573, -8.172, -2.226], [-3.145, -5.448, -2.226], [-4.718, -2.724, -2.226], [1.573, -8.172, -2.226], [0.0, -5.448, -2.226], [-1.573, -2.724, -2.226], [-3.145, 0.0, -2.226], [0.0, 0.0, -2.226], [-1.573, -8.172, -0.334], [-3.145, -5.448, -0.334], [-4.718, -2.724, -0.334], [1.573, -8.172, -0.334], [0.0, -5.448, -0.334], [-1.573, -2.724, -0.334], [-3.145, 0.0, -0.334], [0.0, 0.0, -0.334], [-3.145, -9.08, 0.334], [1.573, -6.356, 0.334], [0.0, -3.632, 0.334], [0.0, -9.08, 0.334], [-1.573, -6.356, 0.334], [-3.145, -3.632, 0.334], [-4.718, -0.908, 0.334], [-1.573, -0.908, 0.334], [-3.145, -9.08, 2.3], [1.573, -6.356, 2.3], [0.0, -3.632, 2.3], [0.0, -9.08, 2.3], [-1.573, -6.356, 2.3], [-3.145, -3.632, 2.3], [-4.718, -0.908, 2.3], [-1.573, -0.908, 2.3], [-1.573, -8.172, 2.872], [-3.145, -5.448, 2.872], [-4.718, -2.724, 2.872], [1.573, -8.172, 2.872], [0.0, -5.448, 2.872], [-1.573, -2.724, 2.872], [-3.145, 0.0, 2.872], [0.0, 0.0, 2.872], [-1.576, -8.174, 4.772], [-3.152, -5.44, 4.77], [-4.715, -2.722, 4.78], [1.571, -8.172, 4.77], [0.0, -5.438, 4.771], [-1.572, -2.722, 4.772], [-3.146, -0.005, 4.776], [-0.002, -0.006, 4.774], [-3.151, -9.087, 5.415], [1.57, -6.354, 5.416], [-0.001, -3.621, 5.432], [0.0, -9.086, 5.413], [-1.576, -6.348, 5.4], [-3.138, -3.626, 5.433], [-4.72, -0.907, 5.435], [-1.572, -0.914, 5.434], [-1.578, -6.345, 7.361], [1.564, -6.358, 7.393], [-3.125, -3.628, 7.416], [-1.572, -0.917, 7.414], [-3.154, -9.091, 7.394], [-0.001, -9.089, 7.391], [-4.719, -0.906, 7.422], [0.002, -3.613, 7.416], [-1.579, -8.158, 7.88], [-0.014, -5.436, 7.923], [1.567, -8.177, 7.932], [-3.147, -5.453, 7.938], [-3.135, -0.008, 7.96], [-4.699, -2.728, 7.961], [-0.012, -0.009, 7.976], [-1.565, -2.713, 8.018], [-1.587, -8.124, 9.765], [-0.032, -5.411, 9.821], [-3.172, -5.481, 9.84], [-4.66, -2.733, 9.866], [-3.124, -0.001, 9.874], [1.555, -8.195, 9.861], [3.121, -10.899, 9.904], [-1.554, -2.698, 9.977], [-0.055, -9.064, 10.436], [-3.129, -9.067, 10.469], [1.512, -6.355, 10.473], [0.046, -3.617, 10.557], [-4.723, -0.92, 10.492], [-3.11, -3.69, 10.58], [-1.577, -6.332, 10.566], [-1.579, -0.873, 10.729], [-1.644, -8.452, 12.465], [-0.864, -10.886, 12.776], [0.181, -6.345, 12.741], [-4.814, -4.225, 12.873], [-2.323, -5.008, 12.854], [-3.77, -7.149, 12.975], [0.419, -1.864, 13.055], [-1.626, -0.483, 13.483], [0.692, -8.858, 13.602], [-2.591, -2.738, 13.805], [-2.797, -9.798, 14.29], [-1.588, -7.158, 14.557], [-0.558, -4.593, 14.768], [-4.749, -3.151, 15.269], [-4.067, -0.654, 15.331], [-3.816, -5.644, 15.378], [-0.7, -1.856, 15.762], [1.384, -10.312, 15.92], [0.703, -7.505, 16.025], [-2.514, -3.504, 16.614], [-1.531, -6.058, 16.761], [-2.532, -8.64, 16.758], [0.674, -4.81, 17.42], [-4.909, -2.267, 17.619], [-0.793, -10.271, 17.746], [-3.826, -6.56, 18.13], [1.521, -8.989, 18.035], [-0.616, -0.489, 18.311], [-0.572, -7.603, 18.663], [-1.799, -4.859, 18.879], [-2.477, -2.194, 19.08], [-2.072, -9.22, 20.146], [-4.685, -0.922, 19.709], [0.705, -3.479, 19.984], [0.711, -10.465, 20.219], [1.98, -8.122, 20.461], [-3.763, -5.211, 20.646]]}, "structure_relaxed_in_r2scan": {"lattice_angstrom": [[-6.291, 0.0, 0.0], [3.145, -10.896, 0.0], [-3.188, 4.429, 36.294]], "species": ["Ga", "Ga", "Pd", "Ga", "Ga", "Pd", "Pd", "Ga", "Ga", "Ga", "Ga", "Ga", "Ga", "Ga", "Ga", "N", "N", "N", "N", "N", "N", "N", "N", "Ga", "Ga", "Ga", "Ga", "Ga", "Ga", "Ga", "Ga", "N", "N", "N", "N", "N", "N", "N", "N", "Al", "Al", "Al", "Al", "Al", "Al", "Al", "Al", "N", "N", "N", "N", "N", "N", "N", "N", "Ga", "Ga", "Ga", "Ga", "Ga", "Ga", "Ga", "Ga", "N", "N", "N", "N", "N", "N", "N", "N", "Al", "Al", "Al", "Al", "Al", "Al", "Al", "Al", "N", "N", "N", "N", "N", "N", "N", "N", "Ga", "Ga", "Ga", "Ga", "Ga", "Ga", "Ga", "Ga", "N", "N", "N", "N", "N", "N", "N", "N", "Al", "Al", "Al", "Al", "Al", "Al", "Al", "Al", "N", "N", "N", "N", "N", "N", "N", "N", "Ga", "Ga", "Ga", "Ga", "Ga", "Ga", "Ga", "Ga", "N", "N", "N", "N", "N", "N", "N", "N", "Al", "Al", "Al", "Al", "Al", "Al", "Al", "Al", "N", "N", "N", "N", "N", "N", "N", "N", "Ga", "Ga", "Ga", "Ga", "Ga", "Ga", "Ga", "Ga", "Pd", "Ga", "Pd", "Ga", "Pd", "Ga", "Ga", "Pd", "Ga", "Ga", "Ga", "Ga", "Ga", "Pd", "Ga", "Ga", "Ga", "Ga", "Ga", "Ga", "Pd", "Ga", "Ga", "Ga", "Ga", "Ga", "Pd", "Ga", "Ga", "Ga", "Ga", "Ga", "Pd", "Ga", "Ga", "Ga", "Ga"], "cartesian_positions_angstrom": [[2.704, -10.86, -15.301], [-3.739, -5.809, -15.074], [1.684, -8.258, -15.171], [-0.273, -7.276, -13.95], [-1.401, -4.749, -14.131], [-0.143, -2.461, -14.052], [-4.699, -0.314, -13.837], [-1.796, -8.692, -12.57], [-3.35, -4.993, -12.508], [1.818, -8.539, -12.58], [0.45, -5.147, -12.513], [-4.523, -2.57, -12.408], [-1.957, -2.546, -12.388], [-0.315, -0.128, -12.347], [0.276, -10.831, -12.335], [-3.132, -5.415, -10.582], [-1.584, -8.23, -10.587], [0.027, -5.409, -10.599], [1.582, -8.178, -10.592], [-4.714, -2.687, -10.44], [-1.595, -2.717, -10.451], [-0.026, -0.036, -10.411], [0.012, -10.891, -10.388], [-1.556, -6.372, -10.016], [1.591, -6.361, -9.938], [-0.005, -3.611, -9.862], [0.005, -9.052, -9.864], [-3.154, -9.083, -9.845], [-3.154, -3.632, -9.801], [-4.719, -0.886, -9.796], [-1.587, -0.923, -9.737], [-1.567, -6.359, -7.988], [1.578, -6.36, -7.954], [-0.003, -3.634, -7.894], [-3.148, -3.639, -7.862], [0.004, -9.067, -7.895], [-3.149, -9.078, -7.89], [-4.72, -0.903, -7.84], [-1.576, -0.916, -7.811], [-0.001, -5.458, -7.36], [-3.136, -5.466, -7.348], [-1.57, -8.157, -7.342], [1.572, -8.162, -7.325], [-4.724, -2.726, -7.299], [-0.005, -10.883, -7.29], [-3.144, -10.89, -7.284], [-1.571, -2.738, -7.284], [-1.573, -8.164, -5.441], [-3.142, -5.458, -5.446], [-4.72, -2.727, -5.411], [1.573, -8.166, -5.431], [0.0, -5.454, -5.452], [-1.572, -2.73, -5.402], [-3.148, 0.009, -5.404], [0.0, 0.008, -5.401], [-3.144, -9.069, -4.76], [1.573, -6.354, -4.767], [0.001, -3.642, -4.758], [-0.002, -9.069, -4.76], [-1.57, -6.355, -4.766], [-3.147, -3.642, -4.76], [-4.718, -0.907, -4.753], [-1.574, -0.906, -4.754], [-3.145, -9.08, -2.798], [1.573, -6.356, -2.798], [0.0, -3.632, -2.798], [0.0, -9.08, -2.798], [-1.573, -6.356, -2.798], [-3.145, -3.632, -2.798], [-4.718, -0.908, -2.798], [-1.573, -0.908, -2.798], [-1.573, -8.172, -2.226], [-3.145, -5.448, -2.226], [-4.718, -2.724, -2.226], [1.573, -8.172, -2.226], [0.0, -5.448, -2.226], [-1.573, -2.724, -2.226], [-3.145, 0.0, -2.226], [0.0, 0.0, -2.226], [-1.573, -8.172, -0.334], [-3.145, -5.448, -0.334], [-4.718, -2.724, -0.334], [1.573, -8.172, -0.334], [0.0, -5.448, -0.334], [-1.573, -2.724, -0.334], [-3.145, 0.0, -0.334], [0.0, 0.0, -0.334], [-3.145, -9.08, 0.334], [1.573, -6.356, 0.334], [0.0, -3.632, 0.334], [0.0, -9.08, 0.334], [-1.573, -6.356, 0.334], [-3.145, -3.632, 0.334], [-4.718, -0.908, 0.334], [-1.573, -0.908, 0.334], [-3.145, -9.08, 2.3], [1.573, -6.356, 2.3], [0.0, -3.632, 2.3], [0.0, -9.08, 2.3], [-1.573, -6.356, 2.3], [-3.145, -3.632, 2.3], [-4.718, -0.908, 2.3], [-1.573, -0.908, 2.3], [-1.573, -8.172, 2.872], [-3.145, -5.448, 2.872], [-4.718, -2.724, 2.872], [1.573, -8.172, 2.872], [0.0, -5.448, 2.872], [-1.573, -2.724, 2.872], [-3.145, 0.0, 2.872], [0.0, 0.0, 2.872], [-1.575, -8.169, 4.764], [-3.154, -5.433, 4.763], [-4.716, -2.716, 4.776], [1.572, -8.166, 4.76], [0.001, -5.43, 4.764], [-1.571, -2.718, 4.768], [-3.144, -0.004, 4.77], [-0.001, -0.003, 4.769], [-3.152, -9.084, 5.415], [1.567, -6.35, 5.418], [-0.001, -3.614, 5.44], [0.003, -9.082, 5.412], [-1.577, -6.34, 5.397], [-3.14, -3.618, 5.44], [-4.719, -0.903, 5.444], [-1.57, -0.91, 5.442], [-1.582, -6.33, 7.342], [1.557, -6.351, 7.381], [-3.131, -3.613, 7.411], [-1.567, -0.906, 7.412], [-3.155, -9.082, 7.376], [0.001, -9.082, 7.37], [-4.719, -0.896, 7.42], [0.0, -3.602, 7.414], [-1.577, -8.146, 7.875], [-0.02, -5.426, 7.936], [1.568, -8.172, 7.942], [-3.154, -5.44, 7.94], [-3.133, 0.005, 7.972], [-4.703, -2.716, 7.99], [-0.008, 0.009, 7.996], [-1.568, -2.702, 8.037], [-1.576, -8.096, 9.731], [-0.042, -5.392, 9.824], [-3.189, -5.46, 9.819], [-4.668, -2.713, 9.895], [-3.114, 0.016, 9.871], [1.559, -8.19, 9.853], [3.137, -10.872, 9.913], [-1.561, -2.678, 9.984], [-0.059, -9.043, 10.46], [-3.104, -9.026, 10.513], [1.509, -6.348, 10.465], [0.036, -3.606, 10.598], [-4.709, -0.893, 10.523], [-3.111, -3.684, 10.62], [-1.596, -6.322, 10.579], [-1.568, -0.842, 10.742], [-1.574, -8.491, 12.5], [-0.904, -10.956, 12.802], [0.307, -6.414, 12.756], [-4.718, -4.25, 12.912], [-2.173, -5.019, 12.814], [-3.654, -7.174, 12.916], [0.317, -1.976, 13.086], [-1.669, -0.501, 13.53], [0.737, -8.89, 13.539], [-2.6, -2.805, 13.888], [-2.861, -9.807, 14.216], [-1.588, -7.144, 14.569], [-0.59, -4.6, 14.814], [-4.794, -3.172, 15.316], [-4.072, -0.692, 15.364], [-3.885, -5.7, 15.399], [-0.735, -1.908, 15.828], [1.397, -10.34, 15.953], [0.644, -7.572, 16.056], [-2.536, -3.537, 16.704], [-1.628, -6.115, 16.803], [-2.57, -8.686, 16.746], [0.622, -4.878, 17.436], [-4.855, -2.387, 17.7], [-0.857, -10.281, 17.783], [-3.866, -6.546, 18.224], [1.491, -9.026, 18.07], [-0.624, -0.547, 18.35], [-0.608, -7.63, 18.663], [-1.695, -4.926, 18.957], [-2.515, -2.304, 19.228], [-1.927, -9.219, 20.345], [-4.711, -0.94, 19.696], [0.815, -3.502, 20.126], [0.76, -10.553, 20.293], [2.009, -8.186, 20.455], [-3.684, -5.299, 20.781]]}}, {"contact_face": "(103)", "contact_strains_percent": [0.4, -2.3], "area_angstrom2": 68.5, "formula": "Al32Ga86N72Pd12", "electron_barrier_eV": 1.73, "hole_barrier_eV": 2.45, "interface_energy_J_per_m2": 1.09, "rough_electron_barrier_at_the_opposite_face_eV": 1.78, "k_mesh": [4, 4, 1], "largest_force_eV_per_angstrom": 0.084, "relaxation_settled": true, "thickest_mixed_layer_angstrom": 0.0, "contact_atoms": 58, "contact_atoms_over_3.6_angstrom_from_the_semiconductors": 40, "structure_from_the_learned_potential": {"lattice_angstrom": [[-6.291, 0.0, 0.0], [3.145, -10.896, 0.0], [-3.342, 3.24, 37.929]], "species": ["Ga", "Ga", "Ga", "Ga", "Ga", "Pd", "Pd", "Pd", "Pd", "Ga", "Ga", "Ga", "Ga", "Ga", "Ga", "Ga", "N", "N", "N", "N", "N", "N", "N", "N", "Ga", "Ga", "Ga", "Ga", "Ga", "Ga", "Ga", "Ga", "N", "N", "N", "N", "N", "N", "N", "N", "Al", "Al", "Al", "Al", "Al", "Al", "Al", "Al", "N", "N", "N", "N", "N", "N", "N", "N", "Ga", "Ga", "Ga", "Ga", "Ga", "Ga", "Ga", "Ga", "N", "N", "N", "N", "N", "N", "N", "N", "Al", "Al", "Al", "Al", "Al", "Al", "Al", "Al", "N", "N", "N", "N", "N", "N", "N", "N", "Ga", "Ga", "Ga", "Ga", "Ga", "Ga", "Ga", "Ga", "N", "N", "N", "N", "N", "N", "N", "N", "Al", "Al", "Al", "Al", "Al", "Al", "Al", "Al", "N", "N", "N", "N", "N", "N", "N", "N", "Ga", "Ga", "Ga", "Ga", "Ga", "Ga", "Ga", "Ga", "N", "N", "N", "N", "N", "N", "N", "N", "Al", "Al", "Al", "Al", "Al", "Al", "Al", "Al", "N", "N", "N", "N", "N", "N", "N", "N", "Ga", "Ga", "Ga", "Ga", "Ga", "Ga", "Ga", "Ga", "Pd", "Pd", "Ga", "Ga", "Ga", "Ga", "Ga", "Ga", "Ga", "Pd", "Ga", "Ga", "Pd", "Ga", "Ga", "Ga", "Ga", "Ga", "Ga", "Pd", "Ga", "Ga", "Ga", "Ga", "Ga", "Pd", "Ga", "Ga", "Ga", "Ga", "Ga", "Pd", "Ga", "Ga", "Ga", "Ga", "Ga", "Pd", "Ga", "Ga", "Ga", "Ga"], "cartesian_positions_angstrom": [[-0.846, -8.084, -15.384], [-4.131, -2.187, -15.086], [-2.187, -0.401, -14.759], [-0.345, -4.222, -14.772], [0.962, -6.568, -14.553], [-1.661, -10.214, -14.254], [-0.072, -1.804, -13.994], [-3.069, -7.568, -13.931], [-0.083, -5.306, -12.606], [-4.692, -3.182, -12.516], [2.927, -10.722, -12.492], [-1.664, -3.04, -12.491], [-2.958, -5.453, -12.475], [0.093, -10.469, -12.456], [-1.212, -8.04, -12.412], [1.452, -8.235, -12.349], [-4.725, -2.753, -10.582], [3.127, -10.877, -10.559], [-0.012, -10.881, -10.549], [-1.596, -2.733, -10.545], [-3.136, -5.468, -10.507], [-1.543, -8.174, -10.48], [-0.01, -5.448, -10.468], [1.59, -8.158, -10.416], [-4.732, -0.926, -9.941], [-1.588, -0.918, -9.895], [-0.013, -3.638, -9.863], [-3.157, -3.647, -9.851], [1.565, -6.329, -9.841], [-3.12, -9.069, -9.836], [-1.562, -6.351, -9.82], [0.013, -9.076, -9.783], [-4.72, -0.914, -7.958], [-1.577, -0.91, -7.934], [-3.15, -3.632, -7.905], [-0.004, -3.623, -7.904], [-3.134, -9.084, -7.889], [1.575, -6.35, -7.88], [-1.575, -6.359, -7.871], [0.004, -9.086, -7.859], [0.002, -0.008, -7.335], [-4.723, -2.72, -7.328], [-1.576, -2.722, -7.324], [-3.151, -0.014, -7.324], [0.001, -5.443, -7.31], [1.583, -8.168, -7.304], [-3.147, -5.447, -7.302], [-1.571, -8.172, -7.29], [-1.573, -8.173, -5.413], [-3.146, -5.443, -5.419], [-4.72, -2.72, -5.439], [1.575, -8.173, -5.421], [-0.001, -5.444, -5.423], [-1.576, -2.721, -5.437], [-3.149, -0.007, -5.437], [-0.001, -0.005, -5.444], [-3.146, -9.085, -4.755], [1.572, -6.354, -4.754], [-0.002, -3.628, -4.759], [0.002, -9.084, -4.756], [-1.573, -6.352, -4.752], [-3.148, -3.627, -4.757], [-4.721, -0.909, -4.757], [-1.574, -0.908, -4.759], [-3.145, -9.08, -2.798], [1.573, -6.356, -2.798], [0.0, -3.632, -2.798], [0.0, -9.08, -2.798], [-1.573, -6.356, -2.798], [-3.145, -3.632, -2.798], [-4.718, -0.908, -2.798], [-1.573, -0.908, -2.798], [-1.573, -8.172, -2.226], [-3.145, -5.448, -2.226], [-4.718, -2.724, -2.226], [1.573, -8.172, -2.226], [0.0, -5.448, -2.226], [-1.573, -2.724, -2.226], [-3.145, 0.0, -2.226], [0.0, 0.0, -2.226], [-1.573, -8.172, -0.334], [-3.145, -5.448, -0.334], [-4.718, -2.724, -0.334], [1.573, -8.172, -0.334], [0.0, -5.448, -0.334], [-1.573, -2.724, -0.334], [-3.145, 0.0, -0.334], [0.0, 0.0, -0.334], [-3.145, -9.08, 0.334], [1.573, -6.356, 0.334], [0.0, -3.632, 0.334], [0.0, -9.08, 0.334], [-1.573, -6.356, 0.334], [-3.145, -3.632, 0.334], [-4.718, -0.908, 0.334], [-1.573, -0.908, 0.334], [-3.145, -9.08, 2.3], [1.573, -6.356, 2.3], [0.0, -3.632, 2.3], [0.0, -9.08, 2.3], [-1.573, -6.356, 2.3], [-3.145, -3.632, 2.3], [-4.718, -0.908, 2.3], [-1.573, -0.908, 2.3], [-1.573, -8.172, 2.872], [-3.145, -5.448, 2.872], [-4.718, -2.724, 2.872], [1.573, -8.172, 2.872], [0.0, -5.448, 2.872], [-1.573, -2.724, 2.872], [-3.145, 0.0, 2.872], [0.0, 0.0, 2.872], [-1.573, -8.171, 4.771], [-3.146, -5.444, 4.771], [-4.718, -2.729, 4.773], [1.576, -8.168, 4.772], [-0.003, -5.447, 4.783], [-1.578, -2.726, 4.771], [-3.147, 0.002, 4.771], [-0.003, 0.002, 4.771], [-3.143, -9.078, 5.424], [1.578, -6.353, 5.423], [-0.005, -3.624, 5.426], [0.003, -9.075, 5.419], [-1.583, -6.357, 5.426], [-3.145, -3.634, 5.435], [-4.72, -0.911, 5.413], [-1.574, -0.912, 5.418], [-1.576, -0.915, 7.389], [-0.01, -3.618, 7.413], [-1.59, -6.359, 7.407], [1.583, -6.349, 7.403], [0.013, -9.074, 7.393], [-3.136, -9.078, 7.402], [-4.721, -0.915, 7.382], [-3.146, -3.636, 7.422], [-4.715, -2.721, 7.958], [-0.007, -5.45, 7.9], [-0.004, -10.9, 7.92], [3.143, -10.902, 7.931], [-3.148, -5.44, 7.997], [-1.588, -2.714, 7.982], [1.584, -8.166, 7.952], [-1.557, -8.178, 7.96], [-0.023, -5.449, 9.779], [-3.165, -0.023, 9.804], [-4.715, -2.723, 9.882], [3.135, -10.903, 9.825], [1.602, -8.155, 9.868], [-1.526, -8.193, 9.882], [-3.154, -5.427, 9.956], [-1.601, -2.704, 9.928], [-4.739, -0.884, 10.502], [-3.162, -3.597, 10.638], [1.531, -6.344, 10.534], [-3.128, -9.092, 10.492], [0.055, -9.134, 10.532], [-0.022, -3.655, 10.454], [-1.554, -6.371, 10.539], [-1.585, -0.852, 10.565], [0.05, -5.77, 12.594], [1.07, -10.316, 12.73], [0.736, -3.338, 12.846], [-2.79, -9.555, 13.005], [0.267, -8.061, 13.227], [-2.119, -6.983, 13.147], [-1.176, -1.675, 13.216], [-4.413, -0.772, 13.149], [-4.018, -5.508, 13.65], [-3.256, -2.988, 13.774], [-1.173, -4.442, 14.405], [0.889, -9.671, 15.148], [3.15, -10.889, 15.133], [0.814, -2.524, 15.291], [-2.144, -8.385, 15.383], [-2.439, -1.432, 15.71], [-3.33, -4.146, 16.016], [-4.235, -6.692, 16.119], [-1.047, -10.63, 16.668], [-0.014, -8.007, 16.823], [-0.965, -5.586, 16.752], [2.248, -9.314, 17.378], [-0.297, -1.121, 17.355], [0.795, -3.866, 17.681], [-2.298, -7.591, 18.111], [-3.177, -5.19, 18.3], [-2.366, -2.678, 18.235], [0.888, -6.509, 18.82], [-0.26, -9.206, 18.942], [-4.189, -0.953, 19.066], [-0.971, -4.808, 19.678], [-0.106, -2.221, 19.55], [2.082, -10.576, 19.706], [-4.174, -3.628, 20.152], [-3.193, -6.403, 20.64], [-2.366, -8.905, 20.62], [-2.302, -1.894, 20.963], [-0.133, -10.338, 21.121], [0.768, -7.824, 21.236], [-5.711, -0.536, 21.633], [0.028, -3.138, 21.874], [-0.94, -5.998, 22.231]]}, "structure_relaxed_in_r2scan": {"lattice_angstrom": [[-6.291, 0.0, 0.0], [3.145, -10.896, 0.0], [-3.444, 3.036, 37.877]], "species": ["Ga", "Ga", "Ga", "Ga", "Ga", "Pd", "Pd", "Pd", "Pd", "Ga", "Ga", "Ga", "Ga", "Ga", "Ga", "Ga", "N", "N", "N", "N", "N", "N", "N", "N", "Ga", "Ga", "Ga", "Ga", "Ga", "Ga", "Ga", "Ga", "N", "N", "N", "N", "N", "N", "N", "N", "Al", "Al", "Al", "Al", "Al", "Al", "Al", "Al", "N", "N", "N", "N", "N", "N", "N", "N", "Ga", "Ga", "Ga", "Ga", "Ga", "Ga", "Ga", "Ga", "N", "N", "N", "N", "N", "N", "N", "N", "Al", "Al", "Al", "Al", "Al", "Al", "Al", "Al", "N", "N", "N", "N", "N", "N", "N", "N", "Ga", "Ga", "Ga", "Ga", "Ga", "Ga", "Ga", "Ga", "N", "N", "N", "N", "N", "N", "N", "N", "Al", "Al", "Al", "Al", "Al", "Al", "Al", "Al", "N", "N", "N", "N", "N", "N", "N", "N", "Ga", "Ga", "Ga", "Ga", "Ga", "Ga", "Ga", "Ga", "N", "N", "N", "N", "N", "N", "N", "N", "Al", "Al", "Al", "Al", "Al", "Al", "Al", "Al", "N", "N", "N", "N", "N", "N", "N", "N", "Ga", "Ga", "Ga", "Ga", "Ga", "Ga", "Ga", "Ga", "Pd", "Pd", "Ga", "Ga", "Ga", "Ga", "Ga", "Ga", "Ga", "Pd", "Ga", "Ga", "Pd", "Ga", "Ga", "Ga", "Ga", "Ga", "Ga", "Pd", "Ga", "Ga", "Ga", "Ga", "Ga", "Pd", "Ga", "Ga", "Ga", "Ga", "Ga", "Pd", "Ga", "Ga", "Ga", "Ga", "Ga", "Pd", "Ga", "Ga", "Ga", "Ga"], "cartesian_positions_angstrom": [[-0.933, -8.078, -15.41], [-4.074, -2.413, -15.134], [-2.144, -0.849, -14.271], [-0.355, -4.215, -14.722], [0.941, -6.557, -14.63], [-1.787, -10.161, -14.277], [0.135, -1.879, -13.911], [-3.129, -7.551, -13.944], [-0.068, -5.399, -12.595], [-4.636, -3.296, -12.472], [2.935, -10.736, -12.47], [-1.662, -3.032, -12.5], [-2.852, -5.478, -12.465], [0.014, -10.399, -12.474], [-1.24, -8.027, -12.417], [1.404, -8.2, -12.356], [-4.709, -2.764, -10.562], [3.106, -10.868, -10.541], [-0.033, -10.856, -10.559], [-1.589, -2.73, -10.545], [-3.118, -5.465, -10.492], [-1.553, -8.163, -10.468], [-0.0, -5.448, -10.438], [1.577, -8.15, -10.417], [-4.739, -0.923, -9.961], [-1.612, -0.908, -9.912], [-0.009, -3.636, -9.866], [-3.141, -3.649, -9.84], [1.579, -6.323, -9.841], [-3.13, -9.055, -9.843], [-1.552, -6.351, -9.808], [-0.0, -9.066, -9.784], [-4.725, -0.912, -7.959], [-1.585, -0.908, -7.937], [-3.146, -3.632, -7.889], [-0.005, -3.621, -7.896], [-3.139, -9.081, -7.884], [1.58, -6.348, -7.866], [-1.572, -6.358, -7.851], [0.0, -9.084, -7.853], [-0.003, -0.007, -7.345], [-4.723, -2.716, -7.332], [-1.574, -2.717, -7.325], [-3.157, -0.012, -7.33], [0.005, -5.44, -7.309], [1.581, -8.165, -7.305], [-3.144, -5.447, -7.296], [-1.575, -8.171, -7.29], [-1.574, -8.172, -5.406], [-3.144, -5.441, -5.409], [-4.719, -2.718, -5.435], [1.575, -8.171, -5.415], [0.002, -5.441, -5.416], [-1.574, -2.718, -5.431], [-3.15, -0.006, -5.435], [-0.002, -0.004, -5.443], [-3.146, -9.085, -4.759], [1.573, -6.353, -4.756], [-0.0, -3.626, -4.762], [0.002, -9.084, -4.76], [-1.571, -6.352, -4.755], [-3.147, -3.624, -4.76], [-4.722, -0.907, -4.762], [-1.574, -0.906, -4.763], [-3.145, -9.08, -2.798], [1.573, -6.356, -2.798], [0.0, -3.632, -2.798], [0.0, -9.08, -2.798], [-1.573, -6.356, -2.798], [-3.145, -3.632, -2.798], [-4.718, -0.908, -2.798], [-1.573, -0.908, -2.798], [-1.573, -8.172, -2.226], [-3.145, -5.448, -2.226], [-4.718, -2.724, -2.226], [1.573, -8.172, -2.226], [0.0, -5.448, -2.226], [-1.573, -2.724, -2.226], [-3.145, 0.0, -2.226], [0.0, 0.0, -2.226], [-1.573, -8.172, -0.334], [-3.145, -5.448, -0.334], [-4.718, -2.724, -0.334], [1.573, -8.172, -0.334], [0.0, -5.448, -0.334], [-1.573, -2.724, -0.334], [-3.145, 0.0, -0.334], [0.0, 0.0, -0.334], [-3.145, -9.08, 0.334], [1.573, -6.356, 0.334], [0.0, -3.632, 0.334], [0.0, -9.08, 0.334], [-1.573, -6.356, 0.334], [-3.145, -3.632, 0.334], [-4.718, -0.908, 0.334], [-1.573, -0.908, 0.334], [-3.145, -9.08, 2.3], [1.573, -6.356, 2.3], [0.0, -3.632, 2.3], [0.0, -9.08, 2.3], [-1.573, -6.356, 2.3], [-3.145, -3.632, 2.3], [-4.718, -0.908, 2.3], [-1.573, -0.908, 2.3], [-1.573, -8.172, 2.872], [-3.145, -5.448, 2.872], [-4.718, -2.724, 2.872], [1.573, -8.172, 2.872], [0.0, -5.448, 2.872], [-1.573, -2.724, 2.872], [-3.145, 0.0, 2.872], [0.0, 0.0, 2.872], [-1.57, -8.166, 4.766], [-3.144, -5.439, 4.764], [-4.715, -2.724, 4.768], [1.58, -8.165, 4.766], [-0.001, -5.443, 4.779], [-1.576, -2.722, 4.765], [-3.145, 0.006, 4.766], [-0.002, 0.005, 4.766], [-3.14, -9.075, 5.429], [1.583, -6.349, 5.429], [-0.003, -3.618, 5.43], [0.006, -9.07, 5.423], [-1.583, -6.353, 5.431], [-3.143, -3.63, 5.44], [-4.719, -0.906, 5.419], [-1.573, -0.908, 5.425], [-1.576, -0.907, 7.386], [-0.006, -3.608, 7.4], [-1.59, -6.351, 7.399], [1.589, -6.343, 7.395], [0.017, -9.065, 7.384], [-3.131, -9.072, 7.394], [-4.722, -0.905, 7.376], [-3.143, -3.629, 7.411], [-4.708, -2.711, 7.972], [-0.003, -5.441, 7.903], [-0.004, -10.887, 7.933], [3.142, -10.893, 7.948], [-3.145, -5.428, 8.022], [-1.588, -2.708, 7.998], [1.59, -8.159, 7.968], [-1.552, -8.168, 7.973], [-0.012, -5.431, 9.762], [-3.172, 0.001, 9.805], [-4.7, -2.702, 9.873], [3.128, -10.881, 9.835], [1.616, -8.148, 9.869], [-1.512, -8.171, 9.881], [-3.147, -5.409, 9.971], [-1.598, -2.692, 9.924], [-4.742, -0.87, 10.532], [-3.156, -3.575, 10.728], [1.532, -6.335, 10.556], [-3.105, -9.065, 10.516], [0.069, -9.122, 10.577], [-0.008, -3.632, 10.454], [-1.537, -6.346, 10.542], [-1.596, -0.841, 10.58], [0.06, -5.801, 12.602], [0.972, -10.453, 12.805], [0.779, -3.387, 12.803], [-2.924, -9.483, 13.014], [0.284, -8.14, 13.058], [-2.063, -6.957, 13.214], [-1.066, -1.716, 13.142], [-4.511, -0.764, 13.109], [-4.018, -5.56, 13.609], [-3.212, -3.003, 13.657], [-1.158, -4.421, 14.336], [0.941, -9.536, 15.142], [3.188, -10.85, 15.13], [0.865, -2.428, 15.218], [-2.178, -8.369, 15.377], [-2.527, -1.302, 15.523], [-3.313, -4.105, 15.931], [-4.344, -6.666, 16.074], [-1.023, -10.561, 16.713], [-0.05, -8.069, 16.892], [-0.983, -5.64, 16.644], [2.218, -9.304, 17.466], [-0.365, -1.09, 17.298], [0.748, -3.839, 17.51], [-2.348, -7.564, 18.026], [-3.215, -5.173, 18.19], [-2.404, -2.653, 18.116], [0.9, -6.527, 18.865], [-0.376, -9.003, 19.158], [-4.204, -0.936, 19.004], [-0.935, -4.825, 19.51], [-0.123, -2.275, 19.459], [2.085, -10.63, 19.733], [-4.253, -3.725, 20.098], [-3.015, -6.349, 20.522], [-2.382, -8.919, 20.966], [-2.377, -2.059, 20.893], [-0.14, -10.495, 21.101], [1.162, -7.995, 21.2], [-5.67, -0.761, 21.53], [-0.061, -3.282, 21.806], [-1.064, -6.426, 22.341]]}}], "notes_on_the_results": {"notes": ["the search could add or remove atoms at the chemical potentials given, as if from a reservoir, and the interface energy includes what that gained; had the two crystals been their only source, with pure elements left over or the alloy's proportions shifted, the same cells would give 1.28 J/m², or less if those elements reacted in turn"]}, "run_times": ["structure search with the learned potential PET-MAD, 2 runs (196 to 202 atoms): 679 to 981 s each on 16 vCPUs (AMD EPYC, Intel Xeon).", "r²SCAN relaxation in our DFT code, 2 runs (196 to 202 atoms): 363 to 497 s each on 16 vCPUs (Intel Xeon).", "r²SCAN single point in our DFT code (196 atoms): 2,182 s on 16 vCPUs (Intel Xeon).", "r²SCAN single point in our DFT code (202 atoms): 426 s on 16 vCPUs (Intel Xeon)."]}